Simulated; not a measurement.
{"formula": "Zn2InF8", "space_group": "P-1", "property": "one free layer's structure and bands, and the energy to peel it off the crystal", "method": {"name": "r²SCAN+rVV10, with HSE06 for the gap that is marked so", "program": "dft", "known_error": "Layers with moments or a Hubbard U are all but untested against measurement, and in our tests of r²SCAN+rVV10 on others its exfoliation energies lay within the wide scatter of measurements for three crystals and 35% under the one measurement for a fourth, the gaps of 11 monolayers were on average a fifth narrower than tunnelling spectra give on a substrate (which itself narrows them), and the ionisation energies of three dichalcogenides were within 0.15 eV of the usual values on a substrate, so that with the narrow gaps their affinities came out 0.4 to 0.6 eV too large, while wide-gap BN's ionisation energy was 1.5 eV too small. Those tests were all without HSE06."}, "notes": ["Energies are for each Å² that the layer has in the crystal.", "Here k is in the reciprocal vectors of the layer's cell.", "The layer's values leave out spin–orbit coupling.", "The free layer keeps the order of spins that it has within the crystal, and no other was tried.", "The shortest contact between the crystal's layers is F–F.", "The layer was relaxed with about 14 Å of vacuum between its images, keeping its symmetry, and wasn't tested for distortions or unstable vibrations. Its cell is converged to about 0.3% by its stress, with any steps made between relaxations in fixed cells.", "The space group and the ground state are the bulk crystal's, as are the sizes of the errors in the later notes, though their warnings about the method hold for the layer too.", "The remaining notes are on the crystal's structure and ground state.", "By the formula's charges, its anions' p bands have holes, which r²SCAN+rVV10 tends to spread too far. A real crystal would probably trap those, on single anions or between two, and so have a wider gap.", "r²SCAN+rVV10 can choose the wrong magnetic order, or give one to a crystal that really has none."], "caution": "Some of these results are doubtful; see the notes after them.", "structure": {"free_layer": {"layer_group_in_its_standard_setting": "p-1", "cell": {"a": 3.185, "b": 9.135, "gamma": 98.21}, "columns": ["element", "x", "y", "height_Å", "moment_within_its_sphere_μB"], "atoms": [["Zn", 0.1554, 0.402, -1.092, 0.17], ["Zn", 0.8446, 0.598, 1.092, 0.17], ["In", 0.0, 0.0, 0.0, 0.0], ["F", 0.6435, 0.4293, -2.159, 0.12], ["F", 0.4682, 0.9222, -1.133, 0.01], ["F", 0.0907, 0.1932, -1.125, 0.06], ["F", 0.2639, 0.6036, -0.391, 0.15], ["F", 0.7361, 0.3964, 0.391, 0.15], ["F", 0.9093, 0.8068, 1.125, 0.06], ["F", 0.5318, 0.0778, 1.133, 0.01], ["F", 0.3565, 0.5707, 2.159, 0.12]], "relaxed_in": "r²SCAN+rVV10"}, "bulk_crystal": {"cell": {"a": 3.216, "b": 4.769, "c": 9.613, "alpha": 97.69, "beta": 92.36, "gamma": 107.57}, "sites": [["Zn", "2i", 0.3043, 0.5431, 0.3584], ["In", "1a", 0, 0, 0], ["F", "2i", 0.1245, 0.2577, 0.1956], ["F", "2i", 0.0868, 0.2502, 0.6846], ["F", "2i", 0.3769, 0.7057, 0.5574], ["F", "2i", 0.3974, 0.757, 0.0605]], "relaxed_in": "r²SCAN+rVV10", "starting_structure": "a calculated one from the Alexandria database"}}, "values": {"exfoliation_energy_meV_per_Å2": 18.1, "exfoliation_energy_meV_per_atom": 53, "layer_band_gap_eV": 0.19, "layer_gap_is_direct": null, "layer_least_direct_gap_within_one_spin_eV": 0.28, "layer_least_direct_gap_at": "k = (0, 0.5)", "layer_band_gap_hse06_eV": 0.81, "layer_ionisation_energy_eV": 9.71, "layer_electron_affinity_eV": 9.53, "layer_magnetic_order": "ferromagnetic", "layer_net_moment_μB_per_formula_unit": 1.0, "layer_thickness_between_outermost_nuclei_Å": 4.32, "layer_strain_when_freed_percent": {"least": -9.4, "greatest": -1.0}, "layer_spacing_in_the_crystal_Å": 4.33, "shortest_contact_between_layers_Å": 2.73}, "ground_state": {"method": "r²SCAN+rVV10", "program": "dft", "energy_above_hull_meV_per_atom": 111, "magnetic_order": "ferromagnetic", "kind_of_order_is_decided_in_this_method": false}, "notes_on_the_results": {"notes": ["The layer changes its shape when it's freed, with atoms moving by up to 0.9 Å.", "The layer's gap comes out indirect, with its valence top at k = (0, 0.5) and its conduction bottom at k = (0.5, −0.5), but by under 0.1 eV, too little for the method to settle.", "In HSE06, by the DFT code, at the same positions and without spin–orbit coupling, the layer's gap is 0.81 eV. The crystal's gap in HSE06 is 0.73 eV.", "The remaining notes are on the crystal's structure and ground state.", "The crystal's relaxation moved far from the starting structure.", "The magnetic order is undecided, since the lowest states are too close to rank with confidence.", "The gap depends on the order: in r²SCAN+rVV10 and on the same k-points, another state, with opposed spins and no net moment, has a gap that is 0.07 eV wider."]}, "run_times": {"this_property": ["r²SCAN+rVV10 single point, 13 runs (11 atoms, spin-polarised): from 10 s (40 k-points, cell with vacuum) to 17 s (270 k-points) on 16 vCPUs (AMD EPYC), summing to 2.8 min.", "r²SCAN+rVV10 relaxation in a fixed cell, 11 runs (11 atoms, 30 k-points, spin-polarised, cell with vacuum): from 9 s (3 steps) to 29 s (6 steps) on 16 vCPUs (AMD EPYC), summing to 3.1 min.", "r²SCAN+rVV10 single point with band energies, 2 runs (11 atoms, 40 k-points, spin-polarised, cell with vacuum): 18 s (bands at 44 k-points) and 24 s (bands at 142 k-points) on 16 vCPUs (AMD EPYC).", "HSE06 single point with band energies, 4 runs (11 atoms, spin-polarised): from 25 s (60 k-points, bands at 9 k-points) to 33 s (14 k-points, bands at 8 k-points, cell with vacuum) on 16 vCPUs (AMD EPYC), summing to 1.9 min.", "Together these used 2.3 vCPU-hours."]}}